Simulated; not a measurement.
{"formula": "FePd3", "space_group": "Pm-3m", "property": "relaxed structure and ground state", "method": {"name": "revPBE+D3", "program": "dft", "in_general": "The crystal is relaxed with density functional theory in a plane-wave PAW code, using revPBE+D3, with spin. That is revPBE, a GGA functional, with the D3(BJ) correction for dispersion forces. DFT starts from a learned potential's guess (PET-MAD or PET-OMat) where that lies near the starting structure, and from the starting structure too where the guess goes far. A few collinear magnetic orders are tried wherever a moment survives, and the relaxation keeps the starting symmetry unless such an order lowers it. All this is at 0 K, for perfectly ordered crystals, without zero-point energy, spin–orbit coupling or a Hubbard U."}, "structure": {"cell": {"a": 3.824}, "sites": [["Fe", "1a", 0, 0, 0], ["Pd", "3c", 0, 0.5, 0.5]], "relaxed_in": "revPBE+D3", "starting_structure": "a calculated one from the Materials Project", "before_relaxation": {"space_group": "Pm-3m", "cell": {"a": 3.865}, "sites": [["Fe", "1a", 0, 0, 0], ["Pd", "3c", 0, 0.5, 0.5]]}}, "values": {"volume_Å3_per_atom": 13.98, "density_g_per_cm3": 11.14, "formation_energy_eV_per_atom": -0.081, "band_gap_eV": 0.0, "magnetic_order": "ferromagnetic", "net_spin_moment_μB_per_formula_unit": 4.28, "largest_atomic_spin_moment_μB": 3.31}, "notes_on_the_results": {"notes": ["Relaxed FePd₃: space group Pm-3m, 4 atoms in the primitive cell, 13.98 Å³ per atom, 11.14 g/cm³", "Neighbours: Fe has 12 Pd at 2.70 Å [cuboctahedron]. Pd has 4 Fe at 2.70 Å and 8 Pd at 2.70 Å [cuboctahedron]. The shortest Fe–Fe distance is 3.82 Å.", "Formation energy: −0.081 eV per atom, from ferromagnetic bcc Fe (space group Im-3m) and fcc Pd (space group Fm-3m).", "Magnetism: ferromagnetic, with a net moment of 4.28 μB per formula unit (μ₀M = 0.892 T). The moments within atomic spheres, whose radii are about 0.4 of each atom's shortest bond and so grow with it, are Fe 3.31, Pd 0.36 μB.", "This is the lowest state found from seven collinear starts. On the structure relaxed from parallel spins, rougher runs with fewer k-points give the states these energies in meV per Fe, by the share of Fe–Fe pairs that are opposed: parallel, 0; 1/3 at 3.82 Å, +48; 2/3 at 3.82 Å, +56; 1/6 at 3.82 Å, +66; all at 3.82 Å, +158. With each relaxed and with the full k-points, the best other state lies 50 meV per Fe higher. The list leaves out the state without moments, which lies at +1393.", "Band gap (revPBE+D3): none, so it is a metal. The density of states at the Fermi level, averaged over about 0.1 eV, is 0.67 per eV per atom. Its spin polarisation is 46%, in favour of the minority spin."]}, "run_times": {"this_calculation": ["revPBE+D3 single point, 11 runs: from 4 s (4 atoms, 9×9×9 k-mesh, light settings) to 24 s (8 atoms, 810 k-points, spin-polarised) on 4 vCPUs, summing to 89 s.", "revPBE+D3 relaxation, 2 runs (4 atoms, spin-polarised, 5 steps): 7 s (686 k-points) and 14 s (3,456 k-points) on 4 vCPUs (AMD EPYC).", "revPBE+D3 relaxation (8 atoms, 810 k-points, spin-polarised, 5 steps): 9 s on 16 vCPUs (AMD EPYC).", "revPBE+D3 single point (4 atoms, 9×9×9 k-mesh, spin-polarised, light settings): 4 s on 4 vCPUs (AMD EPYC).", "revPBE+D3 single point with band energies (4 atoms, 3,456 k-points, bands at 140 k-points, spin-polarised): 9 s on 4 vCPUs (AMD EPYC).", "s-dftd3, D3 dispersion energies at several volumes (4 atoms): 1 s on 4 vCPUs (AMD EPYC).", "Together these used 11 vCPU-minutes."]}}